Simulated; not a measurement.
{"formula": "CdBeSe2", "space_group": "Pna2_1", "property": "point defect", "of": {"defect": "Cd vacancy"}, "method": {"name": "HSE06 supercell at one k-point, with the atoms held where r²SCAN left them after a search in PBEsol, and corrected for its size", "program": "VASP 6.6.1, with our DFT code for the band gap and the permittivities, and pydefect 0.10.1 for the correction", "known_error": "This sort of defect wasn't checked systematically, but donors' levels deeper than 0.1 eV were 0.3 eV from measured ones on average, and anion vacancies' 0.5 eV; it binds localised holes less deeply than our study in r²SCAN, by up to 2 eV in the widest gaps."}, "notes": ["Charges from +4 to −2 were calculated, in a supercell of 64 atoms whose images lie 12.4 Å apart. There, at one mean-value k-point, away from Γ, VASP relaxed 41 defect structures with PBEsol, and then, with r²SCAN, the best at each charge that the defect held. A relaxation stops, often at its first step in the second functional, once it is predicted to gain under 4 meV more in the first or 8 meV in the second, and that gain is counted. One that runs out of steps may have up to 50 meV left. The size correction (after Kumagai and Oba) uses a static permittivity of 9.0 to 9.7 by axis.", "At a charge of 0 or above, the vacancy's holes can bond the anions around it in many ways. So further starting structures brought those anions together, or moved one towards the empty site. The most promising new structures, if any, were also relaxed in r²SCAN, and count where it finds them clearly lower. A still lower one isn't ruled out.", "The remaining notes are on the crystal's structure and ground state.", "The gap in r²SCAN is typically 20 to 30% too narrow, by our tests."], "caution": "Some of these results are doubtful; see the notes after them.", "values": {"host_band_gap_eV": 2.81, "stable_charges": null, "transition_levels": [{"charges": "+2/-1", "above_valence_band_eV": null, "below_conduction_band_eV": null}, {"charges": "-1/-2", "above_valence_band_eV": 0.83, "below_conduction_band_eV": 1.99}]}, "structure": {"cell": {"a": 6.785, "b": 8.032, "c": 6.525}, "sites": [["Cd", "4a", 0.0887, 0.1227, 0], ["Be", "4a", 0.0719, 0.6258, 0.0014], ["Se", "4a", 0.0534, 0.5982, 0.6575], ["Se", "4a", 0.109, 0.1518, 0.5961]], "relaxed_in": "r²SCAN", "starting_structure": "a calculated one from the Alexandria database"}, "ground_state": {"method": "r²SCAN", "program": "our DFT code", "energy_above_hull_meV_per_atom": 26, "magnetic_order": "none"}, "notes_on_the_results": {"notes": ["VASP then ran HSE06 on three of the defect's structures and on the perfect cell, with the atoms held. Those are the states that were stable in r²SCAN or might become so, and the hybrid hasn't tested any other charge. The valence-band top is the perfect cell's highest level, moved by r²SCAN's step from its k-point to the true top, and the gap of 2.8 eV is HSE06's by our DFT code.", "As the Fermi level rises through the gap, the defect's charge seems to go from +2 to −1, then −2. (+2/−1) isn't settled: at a charge of 0, a further hole may well be held like the one before it, but this method can't show by how much. The charge of +2 may not be stable at all, since the state at a charge of 0 may lie lower. (−1/−2) lies 0.83 eV above the valence-band top and 1.99 eV below the conduction-band bottom.", "Counting from the valence-band top, the study from r²SCAN's energies, in the same gap, has (+2/−1) unsettled at 0.45 eV; (−1/−2) at 1.14 eV. That study's energy at a charge of −1 isn't plain r²SCAN's, whose self-interaction tends to spread a carrier. The trapped hole's energy is taken from its orbital, as calculated in the same structure without that carrier. Not all of that study's levels are settled.", "At a charge of −2, its 4 nearest Se (at first 2.65 Å away) move about 0.15 Å inwards. At a charge of −1, with one unpaired electron and 61% of the atoms' spin on one Se, its 4 nearest Se (at first 2.65 Å away) move by up to 0.2 Å inwards. At a charge of +2, one Se atom nearby moves 3.1 Å, into the empty site, and then has 3 Se at 2.48 to 2.76 Å.", "With self-interaction taken out, the study in r²SCAN traps a hole 1.14 eV from the valence-band top, at a charge of −1. Methods can differ by half an eV or more on such a carrier, even on one structure.", "These further numbers aren't settled. By HSE06's own states, at +2, −1 and −2, (+2/−1) lies 0.63 eV above the valence-band top.", "At a charge of +2 it has in effect become Se on Cd's site beside a vacancy of Se. No barrier to that change was calculated, so a plain vacancy may persist, with other levels. Only the nearest neighbours are listed, so longer bonds may be left out.", "HSE06 often makes so wide a gap too narrow, by a few tenths of an eV or, in the widest, by over 2 eV, so levels may lie further from one edge or both than is given, and one just inside the true gap may be missed."]}, "run_times": {"this_property": ["Our DFT code, r²SCAN single point (16 atoms, 36 k-points): 16 s on 4 vCPUs (AMD EPYC).", "Our DFT code, HSE06 single point (16 atoms, 36 k-points): 1.8 min on 16 vCPUs (AMD EPYC).", "Our DFT code, r²SCAN single point with band energies (16 atoms, 54 k-points, bands at 4 k-points): 22 s on 4 vCPUs (AMD EPYC).", "Our DFT code, r²SCAN DFPT Γ-point phonons, permittivity and Born charges with their ground state (16 atoms, 48 k-points, further k-points of its own for the field's response): 2.9 min on 16 vCPUs (AMD EPYC).", "pydefect, finite-size charge corrections, 45 runs: 2 to 4 s each on 4 vCPUs (AMD EPYC), summing to 1.7 min.", "Its runs, timed or not, include those on the perfect crystal, and the semilocal search for the defect's structures."]}}